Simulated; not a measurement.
{"formula": "BaPdH4", "space_group": "Cmcm", "property": "electric field gradients and quadrupole couplings", "method": {"name": "r²SCAN", "program": "our DFT code", "known_error": "In our tests on 74 crystals, 83 quadrupole couplings of various elements lay typically 10% from the measured ones, and within 25% four times in five, though small ones can be far off."}, "notes": ["The gradients are for atoms at rest. Vzz is the tensor's principal value of largest size. A coupling is the size of eQVzz/h, for the isotope's tabulated quadrupole moment Q (Stone, IAEA, INDC(NDS)-0833, 2021). A site's number counts its element's sites in the structure's order.", "The gradient at Pd is what is left of large parts that cancel. In our repeats of gradients over 0.3 × 10²¹ V/m² that passed our other checks, our DFT code's and VASP's sizes differed by over a quarter at 3 of 36 sites of Pd and 12 of 55 of Pt.", "Our tests had no ²H."], "caution": "Some of these results are doubtful; see the notes after them.", "values": {"sites": {"Ba": {"Vzz_1e21_V_per_m2": -4.67, "asymmetry": 0.17, "Vzz_axis": "along c", "isotope": "137Ba", "quadrupole_coupling_size_MHz": 26.7, "highest_NQR_line_MHz": 13.4}, "Pd": {"Vzz_1e21_V_per_m2": 5.17, "asymmetry": 0.7, "isotope": "105Pd", "quadrupole_coupling_size_MHz": 82.5, "highest_NQR_line_MHz": 22.9}, "H1": {"Vzz_1e21_V_per_m2": 0.65, "asymmetry": 0.05, "isotope": "2H", "quadrupole_coupling_size_MHz": 0.045, "highest_NQR_line_MHz": 0.034}, "H2": {"Vzz_1e21_V_per_m2": 0.13, "asymmetry": 0.93, "isotope": "2H", "quadrupole_coupling_size_MHz": 0.0088, "highest_NQR_line_MHz": 0.0087}, "H3": {"Vzz_1e21_V_per_m2": 0.64, "asymmetry": 0.1, "isotope": "2H", "quadrupole_coupling_size_MHz": 0.044, "highest_NQR_line_MHz": 0.034}}}, "structure": {"cell": {"a": 3.989, "b": 13.252, "c": 5.598}, "sites": [["Ba", "4c", 0, 0.367, 0.25], ["Pd", "4c", 0, 0.0896, 0.25], ["H", "4a", 0, 0, 0], ["H", "4c", 0, 0.5854, 0.25], ["H", "8f", 0, 0.1807, 0.0367]], "relaxed_in": "r²SCAN", "starting_structure": "a calculated one, made by putting other elements into a structure from the Materials Project or the Crystallography Open Database and relaxing it with the learned potential PET-OMat"}, "ground_state": {"method": "r²SCAN", "program": "our DFT code", "energy_above_hull_meV_per_atom": 44, "magnetic_order": "none"}, "notes_on_the_results": {"notes": ["At Pd, H1, H2 and H3, a coarser mesh of k-points may change the gradient by up to a quarter, or by 0.04 × 10²¹ V/m² where it is small.", "Where the asymmetry is near 1, Vzz's sign and axis say little."]}, "run_times": {"this_property": ["Our DFT code, r²SCAN single point with electric field gradients, 2 runs (12 atoms): 5 s (648 k-points) and 8 s (1,296 k-points) on 16 vCPUs."]}}